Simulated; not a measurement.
{"formula": "YB2C", "space_group": "Pbam", "property": "pair of antisites", "of": {"defect": "B and Y on each other's sites", "ends_as": "another defect, in which an exchanged atom lies far from the site that it was given", "charge": 0}, "method": {"name": "r²SCAN supercell, relaxed in a fixed cell", "program": "dft", "known_error": "It wasn't checked against measurement; in our tests larger cells changed it by up to 0.52 eV, and may change it by more where the two atoms aren't neighbours or leave their sites."}, "notes": ["Two nearby atoms of unlike elements, from among B and Y, were exchanged in a supercell of 64 atoms that repeats every 9.6 Å, and all atoms were relaxed in the fixed cell.", "An element's sites are numbered in the order in which the structure lists them."], "structure": {"cell": {"a": 6.728, "b": 6.84, "c": 3.74}, "sites": [["Y", "4g", 0.1877, 0.1931, 0], ["B", "4h", 0.0971, 0.9056, 0.5], ["B", "4h", 0.152, 0.4672, 0.5], ["C", "4h", 0.0418, 0.6773, 0.5]], "relaxed_in": "r²SCAN", "starting_structure": "a calculated one from the Materials Cloud three-dimensional crystals database, as copied in the data set Massive Atomic Diversity"}, "values": {"energy_to_exchange_two_nearby_atoms_eV": 10.32}, "ground_state": {"method": "r²SCAN", "program": "dft", "energy_above_hull_meV_per_atom": 0, "magnetic_order": "none"}, "notes_on_the_results": {"notes": ["The cheapest pair that stays exchanged is B2–Y (4.21 Å), whose exchange takes 10.32 eV.", "The exchanged B ends 1.3 Å from the site that it was given, so the energy is that of what the swap turns into, and not of a plain pair of antisites. The distances that shorten by 0.4 Å or more, to under 3.6 Å, are 1 Y–Y from 4.21 to 3.48 Å, 1 B–Y from 3.45 to 2.70 Å, 2 B–B from 2.76 to 1.68 Å, 1 B–Y from 3.65 to 2.74 Å, 1 B–C from 2.58 to 1.66 Å, 1 B–Y from 3.74 to 2.94 Å and 13 more, which may include new bonds. In all, 2 B and 1 Y move by 0.8 to 1.3 Å.", "A learned potential (PET-OMat) gave DFT its first guesses. It also pushed the atoms around this pair to look for other minima, and the lowest that it reached in that way led DFT to a higher form. Also relaxed: B2–Y (3.76 Å) from a pushed guess, 0.16 eV higher; B2–Y (4.21 Å) from a pushed guess, 0.29 eV higher; B2–Y (3.76 Å) from its first guess, 0.34 eV higher; B2–Y (3.80 Å), 0.53 eV higher. Part of that comparison is only on the relaxation's coarser k-points. B2–Y (2.65 Å), B1–Y (2.76 Å) and B1–Y (2.78 Å) don't count, since on relaxing one of the two atoms goes back to its own site. But the exchange of B2–Y (2.65 Å) then leaves another defect, with an atom of B 1.5 Å from the nearest B site. That takes only about 3.3 eV, on the relaxation's k-points and with no further check, so the crystal may disorder more easily than its swap suggests. A further pair was relaxed only with that potential, which puts B1–Y (4.32 Å) higher, though it can misrank them."]}, "run_times": {"this_property": ["The learned potential PET-OMat, relaxations of a supercell with an antisite pair, 2 runs (64 atoms): 36 s (3 defect positions) and 91 s (4 defect positions) on 16 vCPUs (AMD EPYC).", "r²SCAN relaxation in a fixed cell, 9 runs (64 atoms, 3×3×3 k-mesh): from 31 s (5 steps) to 1.8 min (23 steps) on 16 vCPUs (AMD EPYC), summing to 8.8 min.", "r²SCAN single point, 3 runs: from 11 s (16 atoms, 864 k-points) to 2.5 min (64 atoms, 6×6×6 k-mesh) on 16 vCPUs (AMD EPYC), summing to 5.2 min.", "r²SCAN single point (16 atoms, 108 k-points): 9 s on 4 vCPUs (AMD EPYC).", "Together these used 4.3 vCPU-hours.", "Its runs, timed or not, include those on the perfect crystal."]}}